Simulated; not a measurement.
{"formula": "Ag2AsPS4", "space_group": "P1", "property": "relaxed structure and formation energy", "method": {"name": "r²SCAN+rVV10", "program": "dft"}, "notes": ["A learned potential took the relaxation's first steps, and DFT finished it. No distortion of lower symmetry was looked for, except any that an order of spins or orbitals brings, so the crystal may be unstable against one.", "The hull is built from a list of measured and predicted phases of these elements, in the same method. Most of those were relaxed by a learned potential and then loosely by DFT, which in a few left the potential's cell as it was.", "In our tests the cohesive energies of 22 transition metals missed by 0.4 eV per atom on average, and a compound carries its elements' errors in proportion.", "A label such as Ag1 counts that element's sites, in the structure's order.", "Our list of phases has no other structure of this formula, so none was compared.", "r²SCAN+rVV10 puts Cu's and Ag's filled d levels too high, so such a compound's gap is typically 0.6 to 1.1 eV too narrow, and can close."], "caution": "Some of these results are doubtful; see the notes after them.", "values": {"formation_energy_eV_per_atom": -0.13, "energy_above_hull_meV_per_atom": 108, "cohesive_energy_eV_per_atom": 3.29, "band_gap_eV": 2.07, "gap_is_direct": false, "least_direct_gap_eV": 2.22, "density_g_per_cm3": 4.1, "volume_Å3_per_atom": 22.79, "magnetic_order": "none", "dimensions_of_bonding": 3, "is_polar": true, "nearest_neighbours_Å": {"P–S": 2.09, "As–S": 2.21, "Ag–S": 2.47}, "neighbours": {"Ag1 and Ag2": "4 S (3 at 2.47 to 2.56 and 1 at 3.36 to 3.40 Å) and 2 Ag at 2.98 to 3.01 Å [AgS₄, with angles of 63 to 152°; more S from 3.72 Å]", "As": "3 S (1 at 2.21, 1 at 2.31 and 1 at 2.33 Å) [AsS₃ trigonal pyramid]", "P": "3 S (1 at 2.09, 1 at 2.17 and 1 at 2.18 Å)", "S1 and S2": "1 P at 2.17 to 2.18 Å, 1 As at 2.31 to 2.33 Å and 2 Ag (1 at 2.53 to 2.56 and 1 at 3.36 to 3.40 Å)", "S3": "1 P at 2.09 Å and 2 Ag at 2.49 and 2.55 Å", "S4": "1 As at 2.21 Å and 2 Ag at 2.47 and 2.54 Å"}, "shortest_distances_of_other_pairs_Å": {"Ag–P": 3.33, "Ag–As": 3.36}, "lowest_mixture_of_other_formulas": [{"formula": "Ag2PS3", "space_group": "P2_12_12_1", "share_of_atoms": 0.75, "formation_energy_eV_per_atom": -0.262, "structure_is_from": "the Materials Project"}, {"formula": "As4S4", "space_group": "P2_1/c", "share_of_atoms": 0.25, "formation_energy_eV_per_atom": -0.163, "structure_is_from": "the Materials Project"}], "energy_above_that_mixture_meV_per_atom": 108}, "structure": {"cell": {"a": 5.566, "b": 5.547, "c": 5.979, "alpha": 91.21, "beta": 91.52, "gamma": 98.86}, "sites": [["Ag", "1a", 0, 0, 0], ["Ag", "1a", -0.0193, 1.0063, 0.497], ["As", "1a", 0.3631, 0.6145, 0.8093], ["P", "1a", 0.5843, 0.3532, 0.311], ["S", "1a", 0.2529, 0.4004, 0.1273], ["S", "1a", 0.3931, 0.2526, 0.6141], ["S", "1a", 0.6231, 0.9923, 0.2357], ["S", "1a", 0.975, 0.6401, 0.7444]], "relaxed_in": "r²SCAN+rVV10", "before_relaxation": {"source": "a calculated one from the Alexandria database", "space_group": "P1", "cell": {"a": 5.743, "b": 5.846, "c": 6.119, "alpha": 96.68, "beta": 96.95, "gamma": 90.96}, "sites": [["Ag", "1a", 0, 0, 0], ["Ag", "1a", 0.0167, 0.9633, 0.4969], ["As", "1a", 0.3581, 0.5528, 0.8485], ["P", "1a", 0.5652, 0.3054, 0.3456], ["S", "1a", 0.2395, 0.367, 0.1375], ["S", "1a", 0.3955, 0.2017, 0.6189], ["S", "1a", 0.6521, 0.9726, 0.2248], ["S", "1a", 0.9903, 0.6386, 0.7369]]}}, "notes_on_the_results": {"notes": ["The crystal's relaxation moved far from the starting structure.", "Through its 4 S, Ag1 shares edges with 2 Ag and 1 As, and corners with 1 As and 3 P. Through its 4 S, Ag2 shares edges with 2 Ag and 1 P, and corners with 3 As and 1 P. Through its 3 S, As shares an edge with 1 Ag, and corners with 4 Ag and 2 P. Through its 3 S, P shares an edge with 1 Ag, and corners with 4 Ag and 2 As.", "The formation energy is relative to fcc Ag, grey As, black P (measured enthalpies usually start from red P or else from white P, which lies higher) and orthorhombic S₈.", "No moments survive from a start with parallel spins.", "The band gap is indirect, from the zone-boundary point k = (0, 0.5, −0.5) to a point near k = (0, 0.06, −0.25). The least direct gap lies at a point near k = (0.02, −0.11, 0.31). Here k is in the reciprocal axes of the conventional cell."], "on_the_method": {"known_error": "On compounds with a large volume per atom in our tests, it missed measured formation enthalpies by 0.06 eV per atom and volumes by 1.7% on average. Its competing phases and elements may have used any of our builds. Put on one zero, their energies agreed within 0.13 meV per atom in nine of ten, but about one magnetic run in fifty ended in another state."}}, "run_times": {"relaxation_and_ground_state": ["The learned potential PET-MAD, first guess at the structure, which DFT may not use (8 atoms): 12 s on 4 vCPUs (AMD EPYC).", "r²SCAN+rVV10 single point (8 atoms, 48 k-points, spin-polarised): 23 s on 4 vCPUs (AMD EPYC).", "r²SCAN+rVV10 single point (8 atoms, 200 k-points): 12 s on 16 vCPUs (AMD EPYC).", "r²SCAN+rVV10 relaxation, 2 runs (8 atoms, 48 k-points): 6 s (2 steps) and 20 s (11 steps) on 16 vCPUs (AMD EPYC).", "r²SCAN+rVV10 single point with band energies, 2 runs (8 atoms, 48 k-points): 9 s (bands at 82 k-points) and 11 s (bands at 149 k-points) on 16 vCPUs (AMD EPYC).", "r²SCAN+rVV10 single point with band energies, 2 runs (8 atoms, 48 k-points): 9 s (bands at 15 k-points) and 13 s (bands at 30 k-points) on 4 vCPUs (AMD EPYC).", "Together these used 19 vCPU-minutes."]}}